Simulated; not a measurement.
{"formula": "Ba7Sc6Al2O19", "space_group": "P6_3/mmc", "property": "lattice thermal conductivity", "of": {"temperature_K": 300}, "method": {"name": "harmonic phonons by finite displacements in r²SCAN", "program": "Our DFT code for the forces and phonopy 4.13 for the interpolation, with our own scripts for the force constants and sums", "known_error": "In our tests of r²SCAN, 11 of 136 crystals with a measured structure had an imaginary mode, and in 7 crystals whose lowest mode was at 20i to 73i cm⁻¹, VASP's lay within 9 cm⁻¹ of it."}, "notes": ["The remaining notes are on the crystal's structure and ground state.", "The gap in r²SCAN is typically 20 to 30% too narrow, by our tests."], "caution": "Some of these results are doubtful; see the notes after them.", "values": {"conductivity_W_per_m_K": null}, "structure": {"cell": {"a": 5.797, "c": 35.323}, "sites": [["Ba", "2b", 0, 0, 0.25], ["Ba", "4e", 0, 0, 0.0535], ["Ba", "4f", "1/3", "2/3", 0.107], ["Ba", "4f", "1/3", "2/3", 0.6723], ["Sc", "4e", 0, 0, 0.1483], ["Sc", "4f", "1/3", "2/3", 0.0052], ["Sc", "4f", "1/3", "2/3", 0.5787], ["Al", "4f", "1/3", "2/3", 0.2011], ["O", "2c", "1/3", "2/3", 0.25], ["O", "12k", 0.166, 0.332, 0.6123], ["O", "12k", 0.1684, 0.3368, 0.1848], ["O", "12k", 0.4952, 0.9904, 0.5381]], "relaxed_in": "r²SCAN", "starting_structure": "a calculated one from the Materials Project"}, "ground_state": {"method": "r²SCAN", "program": "our DFT code", "energy_above_hull_meV_per_atom": 0, "magnetic_order": "none"}, "notes_on_the_results": {"notes": ["No conductivity was calculated, since the Boltzmann equation needs every phonon to be real.", "There are imaginary modes at 4 of the 4 wavevectors that were calculated. The lowest calculated mode is 85i cm⁻¹ at M. It has 80% of its kinetic energy on O and 20% on Ba. O moves furthest. So the crystal would distort at 0 K, unless zero-point motion prevents it. Heat can make such a structure stable, which harmonic phonons can't show."]}, "run_times": {"this_property": ["Our DFT code, r²SCAN single point, 107 runs: from 38 s (68 atoms, 72 k-points) to 8.2 min (136 atoms, 36 k-points) on 16 vCPUs, summing to 6.7 h.", "Our DFT code, r²SCAN DFPT permittivity and Born charges with their ground state (68 atoms, 25 k-points, further k-points of its own for the field's response): 86 s on 16 vCPUs (AMD EPYC).", "phonopy, phonon spectrum and thermal properties from given force constants (68 atoms): 20 s on 4 vCPUs (AMD EPYC).", "phonopy, phonon density of states from given force constants (68 atoms): 6 s on 4 vCPUs (AMD EPYC).", "Together these used 107 vCPU-hours."]}}